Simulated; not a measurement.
{"formula": "La2BiSbTe2", "space_group": "P-4m2", "property": "relaxed structure and formation energy", "method": {"name": "r²SCAN+rVV10", "program": "dft"}, "notes": ["A learned potential took the relaxation's first steps, and DFT finished it. No distortion of lower symmetry was looked for, except any that an order of spins or orbitals brings, so the crystal may be unstable against one.", "The values with spin–orbit coupling rest on a further run, with no atom moved. All the others leave it out.", "The hull is built from a list of measured and predicted phases of these elements, in the same method. Most of those were relaxed by a learned potential and then loosely by DFT, which in a few left the potential's cell as it was.", "Without spin–orbit coupling, which lowers free atoms of Tl, Pb, Bi and Po, the cohesive energy is too high.", "The states at the Fermi level are averaged over about 0.1 eV.", "Our list of phases has no other structure of this formula, so none was compared."], "structure": {"cell": {"a": 4.44, "c": 9.699}, "sites": [["La", "2g", 0, 0.5, 0.2824], ["Bi", "1a", 0, 0, 0], ["Sb", "1b", 0.5, 0.5, 0], ["Te", "2g", 0, 0.5, 0.6275]], "relaxed_in": "r²SCAN+rVV10", "before_relaxation": {"source": "a calculated one from the Open Quantum Materials Database", "space_group": "P-4m2", "cell": {"a": 4.464, "c": 9.662}, "sites": [["La", "2g", 0, 0.5, 0.2823], ["Bi", "1a", 0, 0, 0], ["Sb", "1b", 0.5, 0.5, 0], ["Te", "2g", 0, 0.5, 0.6291]]}}, "values": {"formation_energy_eV_per_atom": -1.465, "energy_above_hull_meV_per_atom": 0, "cohesive_energy_eV_per_atom": 4.6, "band_gap_eV": 0.0, "states_at_fermi_level_per_eV_per_atom": 0.12, "unenhanced_sommerfeld_coefficient_mJ_per_K2_per_mol_of_atoms": 0.27, "density_g_per_cm3": 7.5, "volume_Å3_per_atom": 31.87, "magnetic_order": "none", "formation_energy_with_spin_orbit_eV_per_atom": -1.465, "band_gap_with_spin_orbit_eV": 0.0, "states_at_fermi_level_with_spin_orbit_per_eV_per_atom": 0.11, "dimensions_of_bonding": 3, "is_polar": false, "nearest_neighbours_Å": {"Bi–Sb": 3.14, "La–Te": 3.26}, "neighbours": {"La": "5 Te (4 at 3.26 and 1 at 3.35 Å), 2 Bi at 3.53 Å and 2 Sb at 3.53 Å", "Bi": "4 Sb at 3.14 Å and 4 La at 3.53 Å", "Sb": "4 Bi at 3.14 Å and 4 La at 3.53 Å", "Te": "5 La (4 at 3.26 and 1 at 3.35 Å) [TeLa₅ square pyramid]"}, "lowest_mixture_of_other_formulas": [{"formula": "LaBiTe", "space_group": "P4/nmm", "share_of_atoms": 0.5, "formation_energy_eV_per_atom": -1.432, "structure_is_by_analogy": true}, {"formula": "LaSbTe", "space_group": "P4/nmm", "share_of_atoms": 0.5, "formation_energy_eV_per_atom": -1.497, "structure_is_from": "the Materials Project"}], "energy_above_that_mixture_meV_per_atom": -1}, "notes_on_the_results": {"notes": ["Through its 5 Te, La shares edges with 8 La, and corners with 4 La (La–Te–La 149°). That count leaves out Bi and Sb.", "The formation energy is relative to double hcp La, rhombohedral Bi, rhombohedral Sb and trigonal Te.", "No lower state came from starting with parallel spins.", "It has no gap, as the valence and conduction bands overlap, by at least 0.31 eV.", "With spin–orbit coupling it has no gap, as the valence and conduction bands overlap by at least 0.14 eV. Without it there is none, as they overlap by at least 0.31 eV. The two overlaps come from different k-points, so a change in them needn't all be the coupling's."], "on_the_method": {"known_error": "On compounds with a large volume per atom in our tests, it missed measured formation enthalpies by 0.06 eV per atom and volumes by 1.7% on average. Its competing phases and elements may have used any of our builds. Put on one zero, their energies agreed within 0.13 meV per atom in nine of ten, but about one magnetic run in fifty ended in another state."}}, "run_times": {"relaxation_and_ground_state": ["The learned potential PET-MAD, first guess at the structure, which DFT may not use (6 atoms): 13 s on 4 vCPUs (AMD EPYC).", "r²SCAN+rVV10 single point, 5 runs (6 atoms): from 10 s (75 k-points, spin-polarised) to 21 s (486 k-points) on 4 vCPUs (AMD EPYC), summing to 75 s.", "r²SCAN+rVV10 relaxation (6 atoms, 196 k-points, 5 steps): 23 s on 4 vCPUs (AMD EPYC).", "r²SCAN+rVV10 single point with band energies, 2 runs (6 atoms, 256 k-points): 10 s (bands at 126 k-points) and 20 s (bands at 379 k-points) on 16 vCPUs (AMD EPYC).", "r²SCAN+rVV10 single point with band energies, 2 runs (6 atoms, 256 k-points): 12 s (bands at 6 k-points) and 15 s (bands at 21 k-points) on 4 vCPUs (AMD EPYC).", "r²SCAN+rVV10 single point with density of states (6 atoms, 147 k-points, 1,176-point k-mesh for the density of states): 35 s on 4 vCPUs (AMD EPYC).", "r²SCAN+rVV10+SOC single point with density of states (6 atoms, 147 k-points, 1,176-point k-mesh for the density of states): 71 s on 16 vCPUs (AMD EPYC).", "r²SCAN+rVV10+SOC single point with band energies (6 atoms, 147 k-points, bands at 14 k-points): 11 s on 16 vCPUs (AMD EPYC).", "Together these used 41 vCPU-minutes."]}}